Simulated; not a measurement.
{"formula": "Na2CdSnSe4", "space_group": "I-4", "property": "effective masses", "method": {"name": "r²SCAN+rVV10 without spin–orbit coupling or phonons, as the bare bands' conductivity masses, averaged over each edge's carriers at 300 K", "program": "The DFT code and BoltzTraP2 26.3.1", "known_error": "In our tests against HSE06 with spin–orbit coupling, r²SCAN's mean masses were 8% off for the electrons of 12 semiconductors and 13% off for the holes of nine, which were mostly too light."}, "notes": ["A carrier's mass is the harmonic mean over directions.", "The distance to the next band is the least at one k-point, among the states within 0.1 eV of the edge.", "Spin–orbit coupling on its heavy atoms can change the masses markedly.", "The remaining notes are on the crystal's structure and ground state.", "The gap in r²SCAN+rVV10 is typically 20 to 30% too narrow, by our tests."], "values": {"electron_mass_mₑ": 0.27, "electron_density_of_states_mass_mₑ": 0.26, "effective_density_of_conduction_states_at_300_K_per_cm3": 3.3e+18, "conduction_bottom_at": "Γ", "distance_to_the_next_conduction_band_eV": 1.79, "hole_mass_mₑ": 0.77, "hole_masses_by_direction_mₑ": {"in the ab plane": 1.2, "along c": 0.44}, "hole_density_of_states_mass_mₑ": 0.79, "effective_density_of_valence_states_at_300_K_per_cm3": 1.8e+19, "valence_top_at": "Γ", "distance_to_the_next_valence_band_eV": 0.34}, "structure": {"cell": {"a": 6.851, "c": 10.051}, "sites": [["Na", "2a", 0, 0, 0], ["Na", "2c", 0, 0.5, 0.25], ["Cd", "2b", 0, 0, 0.5], ["Sn", "2d", 0, 0.5, 0.75], ["Se", "8g", 0.2142, 0.2644, 0.6223]], "relaxed_in": "r²SCAN+rVV10", "starting_structure": "a calculated one, made by putting other elements into a structure from the Materials Project or the Crystallography Open Database and relaxing it with the learned potential PET-OMat"}, "ground_state": {"method": "r²SCAN+rVV10", "program": "dft", "energy_above_hull_meV_per_atom": 34, "magnetic_order": "none"}, "run_times": {"this_property": ["r²SCAN+rVV10 single point with band energies, 2 runs (8 atoms, 4×4×4 k-mesh): 22 s (bands at 36 k-points) and 33 s (bands at 68 k-points) on 4 vCPUs (Intel Xeon).", "r²SCAN+rVV10 single point with band energies, 4 runs (8 atoms, 4×4×4 k-mesh): from 21 s (bands at 179 k-points) to 40 s (bands at 320 k-points) on 16 vCPUs (Intel Xeon), summing to 1.8 min.", "BoltzTraP2, band interpolation and Boltzmann transport (8 atoms, 4 bands, 384 irreducible k-points): 12 s on 4 vCPUs (Intel Xeon).", "Together these used 34 vCPU-minutes."]}}